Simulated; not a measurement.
{"formula": "Er2MgSe4", "space_group": "Fd-3m", "property": "point defect", "of": {"defect": "Se vacancy"}, "method": {"name": "DD-RSH-CAM supercell at one k-point, with the atoms held where r²SCAN+rVV10 left them after a search in PBEsol, and corrected for its size", "program": "VASP 6.6.1, with our DFT code for the band gap and the permittivities, and pydefect 0.10.1 for the correction", "known_error": "Seven anion vacancies' levels were 0.2 eV from measured ones on average."}, "notes": ["Charges from +2 to 0 were calculated, in a supercell of 56 atoms whose images lie 11.5 Å apart. There, at one mean-value k-point, away from Γ, VASP relaxed seven defect structures with PBEsol, and then, with r²SCAN+rVV10, the best at each charge that the defect held. A relaxation stops, often at its first step in the second functional, once it is predicted to gain under 4 meV more in the first or 8 meV in the second, and that gain is counted. One that runs out of steps may have up to 50 meV left. The size correction (after Kumagai and Oba) uses a static permittivity of 12.3.", "Only the nearest neighbours are listed, so longer bonds may be left out.", "The remaining notes are on the crystal's structure and ground state.", "Er is calculated as trivalent, with its 4f electrons held in the core, so their moment and levels are left out. Its PAW file is pslibrary's, regenerated with an added f projector that was set by agreement with VASP.", "The gap in r²SCAN+rVV10 is typically 20 to 30% too narrow, by our tests."], "caution": "Some of these results are doubtful; see the notes after them.", "structure": {"origin_choice": 2, "cell": {"a": 11.488}, "sites": [["Er", "16c", 0, 0, 0], ["Mg", "8b", 0.375, 0.375, 0.375], ["Se", "32e", 0.2452, 0.2452, 0.2452]], "relaxed_in": "r²SCAN+rVV10", "starting_structure": "a calculated one from the Materials Project"}, "values": {"host_band_gap_eV": 2.63, "stable_charges": [2, 0], "further_charges_may_be_stable": true, "transition_levels": [{"charges": "+2/0", "above_valence_band_eV": 2.37, "below_conduction_band_eV": 0.26}]}, "ground_state": {"method": "r²SCAN+rVV10", "program": "our DFT code", "energy_above_hull_meV_per_atom": 4, "magnetic_order_without_4f_moments": "none"}, "notes_on_the_results": {"notes": ["VASP then ran DD-RSH-CAM on three of the defect's structures and on the perfect cell, with the atoms held. Those are the states that were stable in r²SCAN or might become so, and the hybrid hasn't tested any other charge. The valence-band top is the perfect cell's highest level, moved by r²SCAN's step from its k-point to the true top, and the gap of 2.6 eV is DD-RSH-CAM's by our DFT code. The 4f electrons of Er are held in the core, so any band edge, level or trapping that they would bring is left out. DD-RSH-CAM's share of exact exchange falls from 100% at short range to 18% at long range, which is the inverse of the crystal's electronic permittivity, and is half way between at 0.4 Å.", "As the Fermi level rises through the gap, the defect's charge goes from +2 to 0. (+2/0) lies 2.37 eV above the valence-band top and 0.26 eV below the conduction-band bottom. It takes more than one electron at once, but there the charge +1 lies 0.03 eV higher, so near that a negative U isn't shown. No negative state was found to be stable in the gap.", "Counting from the valence-band top, the study from r²SCAN+rVV10's energies, in HSE06's gap of 2.2 eV, has (+2/+1) at 1.87 eV; (+1/0) at 1.89 eV. That puts (+2/+1) 0.32 eV and (+1/0) 0.29 eV below HSE06's conduction-band bottom.", "At a charge of +2, one Mg atom nearby moves 1.7 Å away from the site, and then has 3 Se at 2.59 Å. At a charge of 0, its nearest Mg (at first 2.58 Å away) moves about 0.75 Å inwards, and its 3 nearest Er (at first 2.82 Å away) move by under 0.05 Å on average.", "No run was made at a negative charge, since the search stops where PBEsol shows no level of the defect's own for more electrons, so such a state isn't ruled out.", "The remaining notes are on the crystal's structure and ground state.", "Learned potentials relaxed some other structures of this formula and put them higher, and DFT didn't calculate them, so one may still be lower."]}, "run_times": {"this_property": ["Our DFT code, r²SCAN DFPT permittivity and Born charges with their ground state (14 atoms, 4×4×4 k-mesh, 6×6×6 k-mesh for the field's response in a reduced basis): 3.5 min on 16 vCPUs (AMD EPYC).", "Our DFT code, RPA@r²SCAN dielectric matrix at one q-point with its ground state (14 atoms, 1 k-point, 1,581 empty bands, 150 eV screening cutoff): 37 s on 16 vCPUs (Intel Xeon).", "Our DFT code, DD-RSH-CAM single point (14 atoms, 3×3×3 k-mesh): 47 s on 16 vCPUs (Intel Xeon).", "Our DFT code, r²SCAN single point, 2 runs (14 atoms): 7 s (3×3×3 k-mesh) and 19 s (5×5×5 k-mesh) on 4 vCPUs.", "Our DFT code, r²SCAN single point with band energies, 3 runs (14 atoms): from 10 s (3×3×3 k-mesh, bands at 2 k-points) to 14 s (3×3×3 k-mesh, bands at 22 k-points) on 4 vCPUs, summing to 36 s.", "Our DFT code, HSE06 single point (14 atoms, 3×3×3 k-mesh): 22 s on 16 vCPUs (AMD EPYC).", "Our DFT code, r²SCAN DFPT Γ-point phonons, permittivity and Born charges with their ground state (14 atoms, 4×4×4 k-mesh, 6×6×6 k-mesh for the field's response in a reduced basis): 4.2 min on 16 vCPUs (AMD EPYC).", "pydefect, finite-size charge corrections, 8 runs: 2 s each on 4 vCPUs, summing to 16 s.", "Its runs, timed or not, include those on the perfect crystal, and the semilocal search for the defect's structures."]}}